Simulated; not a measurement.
{"formula": "ZnSc2O4", "space_group": "Fd-3m", "property": "point defect", "of": {"defect": "interstitial H"}, "method": {"name": "r²SCAN supercell at one k-point, searched from several starting structures in PBEsol, corrected for its size, and set against HSE06's band edges", "program": "VASP 6.6.1, with our DFT code for the band edges and the permittivity, and pydefect 0.10.1 for the correction", "known_error": "Hydrogen's levels were 0.07 eV from measured ones on average in eight semiconductors, though in wide gaps it came out deep where a shallow state is also seen; formation energies were 0.5 eV off for Schottky and Frenkel pairs, nearly all in halides, and a like calculation of neutral oxygen vacancies was 0.8 eV off."}, "notes": ["Charges from +1 to −1 were calculated, in a supercell of 84 atoms whose images lie 10.7 Å apart. There, at one mean-value k-point, away from Γ, VASP relaxed ten defect structures with PBEsol, and then, with r²SCAN, the best at each charge that the defect held. A relaxation stops, often at its first step in the second functional, once it is predicted to gain under 4 meV more in the first or 8 meV in the second, and that gain is counted. One that runs out of steps may have up to 50 meV left. The size correction (after Kumagai and Oba) uses a static permittivity of 15.5.", "Only its likeliest places were calculated, so a lower one may have been missed. Only the nearest neighbours are listed, so longer bonds may be left out. HSE06 often makes so wide a gap too narrow, by a few tenths of an eV or, in the widest, by over 2 eV, so levels may lie further from one edge or both than is given, and one just inside the true gap may be missed. The edges' error also passes into the formation energies of charged states, and of those with a shallow or localised carrier.", "The remaining notes are on the crystal's structure and ground state.", "The gap in r²SCAN is typically 20 to 30% too narrow, by our tests."], "values": {"host_band_gap_eV": 4.88, "stable_charges": [1, -1], "transition_levels": [{"charges": "+1/-1", "above_valence_band_eV": 4.03, "below_conduction_band_eV": 0.85}], "formation_energy_with_fermi_level_at_valence_band_top_eV": {"+1": -1.63, "-1": 6.42}, "formation_energy_with_fermi_level_in_mid_gap_eV": 0.81, "growth_for_these_energies": {"favours_the_defect": "most", "chemical_potentials_from_elements_at_0_K_eV": {"H": -0.71}, "in_equilibrium_with": ["H₂ gas at 1000 K and 1 bar"]}}, "structure": {"origin_choice": 2, "cell": {"a": 8.727}, "sites": [["Zn", "8a", 0.125, 0.125, 0.125], ["Sc", "16d", 0.5, 0.5, 0.5], ["O", "32e", 0.2587, 0.2587, 0.2587]], "relaxed_in": "r²SCAN", "starting_structure": "a calculated one from the Open Quantum Materials Database"}, "ground_state": {"method": "r²SCAN", "program": "our DFT code", "energy_above_hull_meV_per_atom": 41, "magnetic_order": "none"}, "notes_on_the_results": {"notes": ["Aligned by the mean electrostatic potential, HSE06's valence-band top lies 0.75 eV below r²SCAN's, and its conduction-band bottom 0.47 eV above r²SCAN's, whose gap is 3.66 eV with the supercell's settings. Unless it is said below, a deep level stays put while those edges move, so its depth changes by that edge's shift.", "The level (+1/−1) takes more than one electron at once (negative U), and there the charge 0 lies 0.83 eV higher by a hydrogen-like estimate.", "At a charge of +1, it has 1 O at 0.97 Å, and one Zn atom has moved 0.9 Å away from it. At a charge of −1, it has 2 Zn at 1.69 Å.", "H₂ is taken as no richer than at 1000 K and 1 bar, and all else is at 0 K. Steam and hydrogen's other gaseous compounds are counted only as solids at 0 K, so in a crystal that hydrogen reduces easily the true formation energy is higher. With the Fermi level less than 1.63 eV above the valence-band top its energy is below zero, so it would form until it had pushed the Fermi level back."]}, "run_times": {"this_property": ["Our DFT code, r²SCAN single point (14 atoms, 4×4×4 k-mesh): 3 s on 4 vCPUs (AMD EPYC 9R45).", "Our DFT code, HSE06 single point (14 atoms, 3×3×3 k-mesh): 9 s on 16 vCPUs (AMD EPYC).", "Our DFT code, r²SCAN single point with band energies (14 atoms, 5×5×5 k-mesh, bands at 4 k-points): 6 s on 4 vCPUs (Intel Xeon Platinum 8375C).", "Our DFT code, r²SCAN DFPT Γ-point phonons, permittivity and Born charges with their ground state (14 atoms, 4×4×4 k-mesh, further k-points of its own for the field's response): 87 s on 4 vCPUs (Intel Xeon Platinum 8375C).", "pydefect, finite-size charge corrections, 13 runs: 2 to 3 s each on 4 vCPUs (AMD EPYC), summing to 34 s.", "Its runs, timed or not, include those on the perfect crystal, and any on an element, but not those behind its hull of competing phases."]}}